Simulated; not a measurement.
{"formula": "LuFeO3", "space_group": "Pnma", "property": "lattice thermal conductivity", "of": {"temperature_K": 600}, "method": {"name": "the phonons' Boltzmann equation with three-phonon, four-phonon and isotope scattering but none by spins, and wave-like tunnelling between branches, on forces from r²SCAN+U", "program": "The DFT code, phono3py 4.13 and FourPhonon 1.3, with our own scripts for the force constants", "known_error": "In our test of r²SCAN near 300 K on 7 crystals with such strongly damped phonons, it was typically a factor of 1.4 from the measured value, and mostly too low. None of those was a metal or a magnet, or held hydrogen."}, "notes": ["The conductivity is a mean over directions, for the perfect lattice as it is at 0 K, whether or not that survives to this temperature.", "The force constants were fitted to the forces in 70 randomly displaced supercells, with Born charges found by perturbation theory with PBEsol+U, on the crystal as relaxed in that, with a U of 3.5 eV on Fe.", "The forces are those of the antiferromagnetic state that was calculated, at 0 K. Heat that the spins carry is left out, and so is their scattering of phonons. That scattering would lower the lattice's part, above all where the spins are disordered. In our test at 300 K, MnF₂, MnO and MnTe, and NiO and Fe₂O₃ with a U, came out at 0.7 to 1.4 times their measured conductivities, but Cr₂O₃ at 3.4 times.", "The strongest bonds set the cubic forces' share, which says little of a loosely held atom.", "The carriers' medians are weighted by the heat that each mode carries, and that of the free path needn't be the product of the other two. These medians follow whichever modes still carry the heat, so more scattering can raise them.", "Branches are counted from the lowest at each wavevector.", "The phonons' mesh has 315 wavevectors, and a listed mode's share of the heat is that of all its equivalent wavevectors together. The modes nearest Γ also stand for the longer waves that the mesh misses, so their shares, and those of the lowest frequencies, depend on the mesh. The four-phonon rates are sampled at random, so the lifetime and share of a mode that is scattered mostly that way can be far off.", "Tunnelling between branches is in the conductivity, and is left out of the shares of the heat and of the medians.", "An element's sites are numbered in the order in which the structure lists them.", "The heat capacity and the diffusivity too are the vibrations' alone.", "Wavevectors q are in the reciprocal axes of the conventional cell.", "The remaining notes are on the crystal's structure and ground state.", "In our tests on oxides, the gap in r²SCAN with a U missed measured ones by 0.5 eV on average, and was about as often too wide as too narrow.", "r²SCAN+U can choose the wrong magnetic order, or give one to a crystal that really has none."], "caution": "Some of these results are doubtful; see the notes after them.", "structure": {"cell": {"a": 5.553, "b": 7.588, "c": 5.204}, "sites": [["Lu", "4c", 0.0717, 0.25, 0.478], ["Fe", "4a", 0, 0, 0], ["O", "4c", 0.4519, 0.25, 0.6244], ["O", "8d", 0.1933, 0.5633, 0.6896]], "relaxed_in": "r²SCAN+U (U = 2.5 eV on Fe)", "starting_structure": "a measured one from the Crystallography Open Database"}, "values": {"conductivity_W_per_m_K": 2.5, "conductivity_by_axis_W_per_m_K": {"a": 2.6, "b": 2.4, "c": 2.5}, "isotopically_pure_conductivity_W_per_m_K": 2.5, "conductivity_in_100_nm_grains_W_per_m_K": 2.1, "conductivity_by_axis_within_one_100_nm_grain_W_per_m_K": {"a": 2.1, "b": 2.0, "c": 2.1}, "frequency_below_which_heat_is_carried_in_100_nm_grains_cm-1": {"50%": 71, "90%": 353}, "percent_of_heat_by_the_lowest_three_branches_in_100_nm_grains": 56, "lattice_thermal_diffusivity_mm2_per_s": 0.7, "isochoric_heat_capacity_MJ_per_m3_K": 3.54, "heat_carriers": {"median_free_path_nm": 19, "median_speed_km_per_s": 2.9, "median_lifetime_ps": 4.9, "percent_of_heat_capacity_that_carries_half_the_heat": 0.34}, "frequency_below_which_heat_is_carried_cm-1": {"50%": 59, "90%": 293}, "percent_of_heat_by_frequency_cm-1": {"0 to 50": 37, "50 to 100": 33, "100 to 150": 7, "150 to 200": 4, "200 to 250": 7, "250 to 300": 3, "300 to 350": 2, "350 to 400": 2, "400 to 450": 2, "over 450": 4}, "percent_of_heat_by_branch": {"1": 18, "2": 19, "3": 28, "4": 3, "5": 1, "6": 1, "7 to 60": 31}, "modes_that_carry_the_most_heat": [{"branch": 3, "at": "q = (1/7, 0, 0)", "equivalent_wavevectors": 2, "frequency_cm-1": 55, "speed_km_per_s": 6.0, "lifetime_ps": 15, "percent_of_heat": 6.8}, {"branch": 3, "at": "q = (0, 0, 1/9)", "equivalent_wavevectors": 2, "frequency_cm-1": 43, "speed_km_per_s": 5.9, "lifetime_ps": 19, "percent_of_heat": 6.6}, {"branch": 3, "at": "q = (1/7, 1/5, 0)", "equivalent_wavevectors": 4, "frequency_cm-1": 74, "speed_km_per_s": 5.1, "lifetime_ps": 6.8, "percent_of_heat": 4.0}, {"branch": 3, "at": "q = (0, 1/5, 0)", "equivalent_wavevectors": 2, "frequency_cm-1": 47, "speed_km_per_s": 4.7, "lifetime_ps": 11, "percent_of_heat": 3.2}, {"branch": 2, "at": "q = (1/7, 1/5, 1/9)", "equivalent_wavevectors": 8, "frequency_cm-1": 45, "speed_km_per_s": 2.9, "lifetime_ps": 10, "percent_of_heat": 3.2}, {"branch": 1, "at": "q = (0, 1/5, 0)", "equivalent_wavevectors": 2, "frequency_cm-1": 28, "speed_km_per_s": 3.1, "lifetime_ps": 24, "percent_of_heat": 3.0}, {"branch": 3, "at": "q = (1/7, 0, 1/9)", "equivalent_wavevectors": 4, "frequency_cm-1": 67, "speed_km_per_s": 5.4, "lifetime_ps": 4.7, "percent_of_heat": 2.9}, {"branch": 1, "at": "q = (1/7, 0, 1/9)", "equivalent_wavevectors": 4, "frequency_cm-1": 37, "speed_km_per_s": 3.0, "lifetime_ps": 13, "percent_of_heat": 2.5}], "heat_capacity_weighted_anharmonic_linewidth_percent_of_frequency": 6.2, "cubic_forces_at_classical_thermal_displacements_percent_of_harmonic": 20, "four_phonon_percent_of_heat_carrying_phonons_scattering": 20, "tunnelling_percent_of_conductivity": 27}, "ground_state": {"method": "r²SCAN+U", "program": "dft", "energy_above_hull_meV_per_atom": 0, "magnetic_order": "antiferromagnetic"}, "notes_on_the_results": {"notes": ["The conductivity would be 23% higher without four-phonon scattering, and unchanged in the relaxation-time approximation.", "Our own correction for the longest sound waves, which phono3py's mesh samples poorly, gives 14% of the conductivity.", "The grains' walls are taken to scatter every phonon. The conductivity in grains includes 0.67 W/(m K) of tunnelling, which was calculated again with the walls' scattering added to the modes' widths. The values by axis within one grain include tunnelling.", "Tunnelling isn't calculated again for the mean values without four-phonon scattering and with one isotope of each element, but is held at 0.67 W/(m K).", "By the fitted force constants, the lowest optical mode at Γ is 69 cm⁻¹, with 77% of its kinetic energy on Lu and 15% on O (15% on O2); and the lowest mode of the waves that double the cell, at q = (1/2, 0, 1/2), is 53 cm⁻¹, moving the atoms mostly along b, with 78% of its kinetic energy on Lu and 13% on O (12% on O2). A mode can be low because its atoms are heavy, so these shares needn't show which atom is held most loosely.", "At 600 K its phonons are strongly damped. Heat then also shifts their frequencies, which is left out, and can change the value by a third or more.", "A separate calculation of its harmonic spectrum, by frozen waves, found no imaginary mode at its own wavevectors."]}, "run_times": {"this_property": ["Drawing of randomly displaced supercells: 2 s on 4 vCPUs (AMD EPYC).", "r²SCAN+U single point, 74 runs (spin-polarised): from 17 s (80 atoms, 4 k-points) to 65 s (100 atoms, 2×2×2 k-mesh) on 16 vCPUs (AMD EPYC), summing to 41 min.", "PBEsol+U single point (20 atoms, 54 k-points, spin-polarised): 17 s on 4 vCPUs (AMD EPYC).", "PBEsol+U single point (20 atoms, 200 k-points, spin-polarised): 15 s on 16 vCPUs (AMD EPYC).", "PBEsol+U relaxation (20 atoms, 54 k-points, spin-polarised, 5 steps): 15 s on 16 vCPUs (AMD EPYC).", "PBEsol+U single point with band energies, 2 runs (20 atoms, 200 k-points, spin-polarised): 25 s (bands at 35 k-points) and 33 s (bands at 101 k-points) on 16 vCPUs (AMD EPYC).", "PBEsol+U DFPT permittivity and Born charges with their ground state (20 atoms, 72 k-points, further k-points of its own for the field's response, spin-polarised): 78 s on 16 vCPUs (AMD EPYC).", "phono3py and FourPhonon, phonon Boltzmann transport with three-phonon scattering and randomly sampled four-phonon processes, after a fit of force constants to given forces (20 atoms, 315 three-phonon q-points): 5.5 min on 16 vCPUs (AMD EPYC).", "Together these used 13 vCPU-hours."]}}